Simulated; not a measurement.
{"formula": "LaScSn", "space_group": "P4/nmm", "property": "magnetic ground state among collinear orders", "method": {"name": "r²SCAN", "program": "dft", "known_error": "On metals with no moment on V to Ni or in an f shell in our tests, it told rightly whether a magnet has a net moment or is an antiferromagnet in 4 of 7, gave moments to 7 of 18 that have no magnetic order, and made weak magnets' moments several times too large. Its competing phases and elements may have used any of our builds. Put on one zero, their energies agreed within 0.13 meV per atom in nine of ten, but about one magnetic run in fifty ended in another state."}, "notes": ["The moments are spins alone, and a site's is that within a sphere whose radius is about 0.4 of its atom's shortest bond.", "The values with spin–orbit coupling rest on a further run, with no atom moved and the spins started along c. All the others leave it out.", "The polarisation is averaged over about 0.1 eV.", "r²SCAN can give a metal moments that are too large, or that the real one lacks, and can choose the wrong order."], "caution": "Some of these results are doubtful; see the notes after them.", "values": {"magnetic_order": "ferromagnetic", "kind_of_order_is_decided_in_this_method": true, "net_moment_μB_per_formula_unit": 1.88, "magnetisation_T": 0.25, "site_moments_μB": {"La": 0.35, "Sc": 0.64, "Sn": -0.06}, "spin_polarisation_at_fermi_level_percent": 58, "with_spin_orbit": {"sizes_of_spin_moments_μB": {"La": 0.35, "Sc": 0.63}, "net_spin_moment_μB_per_formula_unit": 1.86}, "without_it_on_the_same_k_points": {"sizes_of_spin_moments_μB": {"La": 0.35, "Sc": 0.63}, "net_spin_moment_μB_per_formula_unit": 1.86}, "list_of_orders": [{"order": "parallel spins", "energy_meV_per_magnetic_atom": 0}, {"order": "another order (0.1 μB on La)", "energy_meV_per_magnetic_atom": 31}, {"order": "spins opposed in none of the La–La pairs at 4.09 Å and all at 6.76 Å (no moment on Sc)", "energy_meV_per_magnetic_atom": 42}, {"order": "La opposed to Sc (spins opposed in none of the Sc–Sc pairs at 3.25 Å, all of the La–Sc pairs at 3.75 Å, none of the La–La pairs at 4.09 Å and none at 6.76 Å) (0.2 μB on La and 0.3 μB on Sc)", "energy_meV_per_magnetic_atom": 61}]}, "structure": {"origin_choice": 2, "cell": {"a": 4.603, "c": 8.402}, "sites": [["La", "2c", 0.25, 0.25, 0.3529], ["Sc", "2a", 0.75, 0.25, 0], ["Sn", "2c", 0.25, 0.25, 0.7612]], "relaxed_in": "r²SCAN", "starting_structure": "a calculated one from the Open Quantum Materials Database"}, "ground_state": {"method": "r²SCAN", "program": "dft", "energy_above_hull_meV_per_atom": 0}, "notes_on_the_results": {"notes": ["By their coarse meshes of k-points, the list's energies can be several meV off.", "This is the lowest state found from 13 collinear starts. The list's distances and energies, per La or Sc atom, are from rougher runs with fewer k-points, on the structure relaxed from parallel spins. With the two compared states relaxed and with the full k-points, the best other state (spins opposed in none of the Sc–Sc pairs at 3.25 Å, none of La–Sc at 3.75 Å, all of La–La at 4.09 Å and none at 6.76 Å) lies 27 meV per La or Sc atom higher. The list leaves out further states, from +52 up.", "The best other state has relaxed into a structure that differs from the ground state's by a strain of up to 1.5% and shifts of up to 0.05 Å. A start with parallel spins that is relaxed from there reaches no clearly lower form."]}}